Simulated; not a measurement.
{"formula": "Mg5Au4In", "space_group": "P4/mmm", "property": "plasma frequency and Fermi velocity", "method": {"name": "r²SCAN", "program": "The DFT code and BoltzTraP2 26.3.1", "known_error": "In our tests on 28 metals, its plasma frequencies missed the measured ones by 13% in the median and were mostly too high, most of all in the magnets Fe and FeSn, at 1.7 and 2.6 times the measured."}, "notes": ["BoltzTraP2 interpolated the bands from 4965 irreducible k-points. The sums over the Fermi surface are at 300 K, without spin–orbit coupling. The plasma frequency is Drude's, unscreened. All electrons are taken to have one mean free path λ, which isn't calculated. Correlations that make electrons heavier are left out."], "values": {"plasma_frequency_eV": 7.87, "rms_fermi_velocity_1e5_m_per_s": 12.7, "resistivity_times_mean_free_path_1e-16_ohm_m2": 10.5, "lowest_plasma_frequency_eV": 6.91, "highest_plasma_frequency_eV": 8.31, "resistivity_times_mean_free_path_along_best_axis_1e-16_ohm_m2": 9.43, "resistivity_times_mean_free_path_along_worst_axis_1e-16_ohm_m2": 13.4}, "structure": {"cell": {"a": 3.276, "c": 17.295}, "sites": [["Mg", "1a", 0, 0, 0], ["Mg", "2g", 0, 0, 0.1882], ["Mg", "2g", 0, 0, 0.3747], ["Au", "2h", 0.5, 0.5, 0.0941], ["Au", "2h", 0.5, 0.5, 0.2834], ["In", "1d", 0.5, 0.5, 0.5]], "relaxed_in": "r²SCAN", "starting_structure": "a calculated one from the Alexandria database"}, "ground_state": {"method": "r²SCAN", "program": "dft", "energy_above_hull_meV_per_atom": 20, "magnetic_order": "none"}, "notes_on_the_results": {"notes": ["The plasma frequency is 8.31 eV in the ab plane and 6.91 along c, with a root mean square of 7.87. On their own k-mesh, these sums have 0.27 states per eV and atom at the Fermi level.", "The resistivity times λ is 9.43 × 10⁻¹⁶ Ω m² in the ab plane and 13.4 along c, with a harmonic mean of 10.5."]}, "run_times": {"this_property": ["r²SCAN single point with band energies (10 atoms, 288 k-points, bands at 56 k-points): 19 s on 4 vCPUs (AMD EPYC).", "r²SCAN single point with band energies, 14 runs (10 atoms, 288 k-points): from 11 s (bands at 720 k-points) to 30 s (bands at 1,241 k-points) on 16 vCPUs (AMD EPYC), summing to 4.5 min.", "BoltzTraP2, band interpolation and Boltzmann transport, 5 runs (10 atoms, 6 bands): from 17 s (56 irreducible k-points) to 46 s (1,848 irreducible k-points) on 4 vCPUs (AMD EPYC), summing to 2.0 min.", "BoltzTraP2, band interpolation and Boltzmann transport (10 atoms, 6 bands, 4,965 irreducible k-points): 2.2 min on 32 vCPUs (AMD EPYC).", "Together these used 2.5 vCPU-hours."]}}